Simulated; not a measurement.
{"formula": "BaCaN4", "space_group": "C2", "property": "phonon spectrum", "method": {"name": "harmonic phonons by finite displacements in r²SCAN", "program": "The DFT code for the forces and phonopy 4.13 for the interpolation, with our own scripts for the force constants and sums", "known_error": "In our tests on crystals that r²SCAN makes magnetic metals, the highest optical frequency at Γ, without any longitudinal shift, was typically 4% from the measured one and at worst 19% (12 crystals), but it gave a stable ferromagnet (hcp Co) a large imaginary mode in two programs."}, "notes": ["The force constants are from frozen waves at 6 distinct wavevectors, on a superlattice that is at least 7 Å across.", "The electrons are smeared by 0.15 eV, which weakens any anomaly that comes from the Fermi surface.", "The sums over the modes are given whether or not the crystal survives to each temperature, and leave out anharmonicity, thermal expansion, the electrons' part and the spins' part.", "The k-points can move a metal's low modes far: in our tests a denser mesh raised one by half in one metal, and made a large imaginary one real in another.", "The spectrum is that of this magnetic state, and weak moments that the real metal lacks could hide an instability.", "An instability that the Fermi surface causes between the calculated wavevectors could be missed, as could a weak one to a uniform strain.", "The Debye temperature is that of a Debye spectrum with the same mean frequency, and can lie far from the usual one, which rests on the sound waves.", "Wavevectors q are in the reciprocal axes of the conventional cell."], "caution": "Some of these results are doubtful; see the notes after them.", "values": {"has_imaginary_modes": false, "highest_frequency_cm-1": 1535, "optical_frequencies_at_gamma_cm-1": [123, 139, 146, 184, 196, 258, 260, 301, 316, 328, 340, 352, 365, 1404, 1535], "frequencies_at_zone_boundary_cm-1": {"q = (0, 0, 1/2)": [56, 57, 84, 106, 128, 146, 181, 190, 245, 268, 306, 308, 325, 336, 350, 358, 1431, 1505], "q = (1/2, 1/2, 0)": [66, 87, 111, 134, 142, 163, 192, 223, 244, 257, 299, 310, 326, 346, 363, 368, 1383, 1426], "q = (1, 0, 1/2)": [70, 83, 112, 149, 165, 168, 181, 182, 252, 268, 307, 309, 331, 340, 357, 370, 1382, 1402], "q = (1, 0, 0)": [81, 90, 113, 132, 161, 163, 180, 201, 258, 259, 291, 322, 325, 345, 360, 378, 1391, 1393], "q = (1/2, 1/2, 1/2)": [81, 84, 111, 119, 141, 166, 187, 221, 238, 257, 289, 314, 327, 348, 362, 372, 1385, 1428]}, "dispersion_cm-1": {"(ζ, 0, 0)": {"ζ = 0": [0, 0, 0, 123, 139, 146, 184, 196, 258, 260, 301, 316, 328, 340, 352, 365, 1404, 1535], "ζ = 1/4*": [29, 45, 53, 131, 143, 148, 184, 193, 254, 260, 294, 314, 328, 336, 361, 368, 1402, 1516], "ζ = 1/2*": [65, 71, 88, 146, 149, 154, 179, 194, 250, 260, 283, 315, 328, 337, 367, 373, 1397, 1467], "ζ = 3/4*": [79, 86, 107, 139, 154, 169, 173, 200, 252, 261, 288, 314, 328, 344, 362, 378, 1392, 1415], "ζ = 1": [81, 90, 113, 132, 161, 163, 180, 201, 258, 259, 291, 322, 325, 345, 360, 378, 1391, 1393]}, "(0, ζ, 0)": {"ζ = 0": [0, 0, 0, 123, 139, 146, 184, 196, 258, 260, 301, 316, 328, 340, 352, 365, 1404, 1535], "ζ = 1/4*": [50, 61, 79, 132, 144, 146, 198, 198, 252, 261, 288, 309, 320, 343, 361, 370, 1396, 1497], "ζ = 1/2*": [90, 99, 111, 139, 142, 160, 204, 210, 234, 257, 280, 314, 319, 348, 364, 378, 1385, 1425], "ζ = 3/4*": [83, 100, 110, 148, 153, 175, 185, 211, 246, 255, 283, 304, 322, 357, 362, 383, 1386, 1393], "ζ = 1": [81, 90, 113, 132, 161, 163, 180, 201, 258, 259, 291, 322, 325, 345, 360, 378, 1391, 1393]}, "(0, 0, ζ)": {"ζ = 0": [0, 0, 0, 123, 139, 146, 184, 196, 258, 260, 301, 316, 328, 340, 352, 365, 1404, 1535], "ζ = 1/8*": [16, 21, 30, 121, 139, 145, 184, 195, 254, 262, 301, 315, 328, 340, 352, 364, 1407, 1532], "ζ = 1/4*": [35, 38, 57, 117, 136, 143, 183, 194, 250, 265, 302, 313, 327, 340, 351, 361, 1415, 1522], "ζ = 3/8*": [50, 51, 77, 110, 131, 145, 182, 191, 246, 267, 304, 310, 326, 338, 350, 359, 1426, 1511], "ζ = 1/2": [56, 57, 84, 106, 128, 146, 181, 190, 245, 268, 306, 308, 325, 336, 350, 358, 1431, 1505]}}, "density_of_states": {"bin_width_cm-1": 100, "percent_of_modes": [13, 26, 21, 28, 0, 0, 0, 0, 0, 0, 0, 0, 0, 5, 6, 0]}, "mean_frequency_cm-1": 357, "mean_frequency_by_element_cm-1": {"Ba": 103, "Ca": 167, "N": 467}, "debye_temperature_of_the_mean_frequency_K": 684, "widest_gap_cm-1": 993, "branch_groups": [{"branches": 8, "range_cm-1": [0, 224], "kinetic_energy_percent": {"Ba": 36, "N": 32, "Ca": 31}}, {"branches": 2, "range_cm-1": [233, 268], "kinetic_energy_percent": {"N": 87, "Ca": 11}}, {"branches": 6, "range_cm-1": [280, 383], "kinetic_energy_percent": {"N": 94}}, {"branches": 2, "range_cm-1": [1376, 1535], "kinetic_energy_percent": {"N": 100}}], "zero_point_energy_meV_per_atom": 66.3, "vibrational_free_energy_meV_per_atom": {"50 K": 66, "100 K": 64, "200 K": 51, "298 K": 29, "600 K": -74, "1000 K": -265}, "vibrational_entropy_J_per_K_mol_atoms": {"50 K": 2.1, "100 K": 7.2, "200 K": 17.2, "298 K": 24.7, "600 K": 39.7, "1000 K": 51.6}, "isochoric_heat_capacity_J_per_K_mol_atoms": {"50 K": 4.3, "100 K": 10.8, "200 K": 17.6, "298 K": 20.0, "600 K": 22.7, "1000 K": 23.9}, "isochoric_specific_heat_at_298_K_J_per_g_K": 0.513, "mean_on_site_force_constant_N_per_m": {"Ba": 107, "Ca": 79, "N": 334}, "rms_displacement_along_one_axis_at_298_K_Å": null, "rms_displacement_along_one_axis_at_0_K_Å": null, "rms_displacement_by_axis_at_298_K_Å": null}, "structure": {"cell": {"a": 6.598, "b": 4.261, "c": 6.93, "beta": 105.33}, "sites": [["Ba", "2a", 0, 0, 0], ["Ca", "2b", 0, 0.5881, 0.5], ["N", "4c", 0.199, 0.1686, 0.6714], ["N", "4c", 0.2057, 0.445, 0.2321]], "relaxed_in": "r²SCAN", "starting_structure": "a calculated one from the Open Quantum Materials Database"}, "ground_state": {"method": "r²SCAN", "program": "dft", "energy_above_hull_meV_per_atom": 48, "magnetic_order": "antiferromagnetic"}, "notes_on_the_results": {"notes": ["No mode is imaginary at the wavevectors that were calculated. Between them the interpolation dips to 31i cm⁻¹ in a few modes, which is probably its own error. Calculated directly at q = (1/3, 0, −1/3), where it gave 30i, the lowest mode is 46 cm⁻¹.", "The zone's boundary is listed only where a wave doubles the cell. The softest mode there has 82% of its kinetic energy on Ba and 12% on N, and moves the atoms mostly along a. Ba moves furthest.", "The displacements are unsettled and may be far off, and the sums at 50 to 200 K are less sure than the rest, since they rest on the longest waves, which the interpolation makes too soft.", "The forces are those of its calculated antiferromagnetic order at 0 K.", "The dispersion's lines are in the reciprocal axes of the conventional cell, and run from Γ up to the wave that doubles the primitive cell. A point with * is interpolated, which is least sure for the lowest branches, and can make a real mode imaginary. On a superlattice under 10 Å across, a low mode with * can be off by half or more, as one was in our test of HfVGe. Here the interpolation may well make the lowest modes too soft.", "The remaining notes are on the crystal's structure and ground state.", "Only some starts reach its moments, and DFT often gives such a metal moments that the real one lacks, so this one's may not be real."]}, "run_times": {"this_property": ["r²SCAN single point, 96 runs (spin-polarised): from 28 s (12 atoms, 480 k-points) to 3.9 min (72 atoms, 84 k-points) on 16 vCPUs, summing to 1.8 h.", "phonopy, phonon spectrum and thermal properties from given force constants (6 atoms): 2 s on 4 vCPUs (AMD EPYC).", "phonopy, phonon density of states from given force constants (6 atoms): 1 s on 4 vCPUs (AMD EPYC).", "phonopy, phonon dispersion from given force constants (6 atoms): 2 s on 4 vCPUs (AMD EPYC).", "Together these used 29 vCPU-hours."]}}